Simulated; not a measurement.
{"material": "amorphous SiO₂/largely crystalline HfO₂ with an oxide layer of 50% Sc and 50% W", "family": "dipole layers between amorphous silica and largely crystalline hafnia", "design": {"dopant": "W", "codopant": "Sc", "share": 50}, "added_cations_1e14_per_cm2": {"Sc": 3.63, "W": 3.63}, "method": "Learned potentials made this structure. NEP89 quenched the two films, and PET-MAD relaxed them, and then, with every mass set to 25 u, melted the middle of the stack at 5000 K, held it at 3200 K for 4.5 ps, cooled it to 1400 K in 9 ps and then to 100 K, and relaxed it. r²SCAN at 500 eV (PAW, Γ point, dipole correction) then relaxed it for up to 12 steps, towards 0.12 eV/Å. Atoms tagged 0 stayed where the potentials put them, and those tagged 2 moved as one body. The undoped stacks' and crystalline oxides' values were calculated beforehand in the DFT code, with the same PAW files. A threshold shift is the vacuum step of a blank, which is the same stack with a layer of HfO₂, less this stack's.", "check_against_measurements": "This method missed its check: for six elements, differences between mean shifts were 0.32 V off, where 0.25 was allowed and predicting no change gives 0.44. That supports a large change's direction, and not its size. The other quantities are unchecked. Measured with Sc alone, in other stacks: −0.05 V for a whole film of its oxide, with fixed charge taken out (Adachi et al., ECS Transactions 11(4), 157, 2007). No measured shift was compared for W.", "limits": "There is no silicon channel, gate metal or fixed charge, and the layer was put at the interface by hand. The potentials have no explicit long-range electrostatics. PET-MAD's energies favour large dipoles more than r²SCAN's do, so it probably exaggerates differences between layers. The slab's free faces can set its gap. The melt's height is fixed by an assumed volume for each oxide, which the added thickness mostly repeats.", "note": "This is one small glass. Its step scatters from glass to glass by 0.6 to 1.2 V, depending on the layer, so only the mean of many is a prediction. A state's shares are as the DFT code divides it among the atoms, and another division would give other shares.", "zero_of_the_shifts": "The blank only adds HfO₂ to HfO₂, which should shift nothing, yet its vacuum step lies 0.26 ± 0.05 V from that of the stack with no layer, for an unknown cause. So the zero of these shifts is unsure by about that much, and those from the blank were mostly more negative than the measured ones. This layer's mean shift is negative from the blank and positive from the stack with no layer, so the calculation doesn't show which way it moves a threshold.", "threshold_shift_of_all_cells_V": {"mean": -0.121, "standard_error": 0.074, "cells": 128, "mean_from_the_stack_with_no_layer": 0.144}, "r2SCAN": {"vacuum_step_hafnia_less_silica_eV": -1.615, "slab_gap_eV": 2.814, "highest_filled_state_shares": {"O": 0.96, "Si": 0.04, "Hf": 0.0, "Sc": 0.0, "W": 0.0}, "lowest_empty_state_shares": {"O": 0.4, "Si": 0.01, "Hf": 0.01, "Sc": 0.04, "W": 0.55}, "threshold_shift_V": -0.062, "largest_force_left_eV_per_angstrom": 0.925, "dopants": {"Sc": {"effective_coordination_number": 4.64, "oxygen_bond_angstrom": 2.051, "share_of_its_oxygens_on_Si": 0.12, "share_of_its_oxygens_on_Hf": 0.47}, "W": {"effective_coordination_number": 4.49, "oxygen_bond_angstrom": 1.83, "share_of_its_oxygens_on_Si": 0.15, "share_of_its_oxygens_on_Hf": 0.5}}, "Si_O_Si_bridges": 47, "oxygens_on_one_Si": 3, "O_O_bonds": 0}, "structure_from_the_learned_potentials": {"cell_angstrom": [10.5, 10.5, 30.0], "elements": "O O O O Si O O Si Si Si O O Si O O O O Si Si O O O O O Si Si O Si O O O O O Si Si Si O Si Si Si Si O O O O O O Si O O O O O O O O O O Si Si Si O O Si O O Si O O O Si O O O Hf O O Hf O O O Hf O O Hf O Hf Hf O O O O Hf Hf Hf O O O Hf Hf O O O O O O O Hf Hf Hf Hf O O Hf Hf O O O O Hf O O Hf Hf O Hf O Hf O O O Hf O O O O O O Hf O O O O O O Sc O O W O O O W O O O W Sc O Sc O O W O Sc O O O O O", "tags": "01001011111001110110111010011010100000000111001001101010000100000110111021211212122221222112111221122222221111111222111112112112121212122222121111111111111111111111111111", "positions_angstrom": [[6.782, 2.084, 7.603], [8.803, 8.249, 11.01], [2.41, 1.189, 8.4], [6.141, 0.869, 5.363], [0.363, 5.974, 12.438], [6.708, 7.78, 6.631], [4.0, 6.795, 11.794], [8.711, 0.64, 11.9], [9.848, 5.146, 9.824], [5.494, 6.607, 11.138], [1.238, 3.208, 11.792], [4.824, 8.987, 5.484], [7.979, 6.825, 7.049], [4.983, 1.574, 12.435], [5.256, 5.531, 10.01], [0.417, 5.954, 10.797], [10.348, 5.186, 8.285], [2.969, 0.337, 9.779], [8.009, 7.367, 9.918], [9.706, 1.882, 8.005], [2.63, 1.432, 10.941], [7.696, 7.866, 13.568], [8.383, 5.806, 10.133], [5.014, 4.557, 7.8], [5.615, 0.768, 11.211], [10.426, 5.354, 6.669], [1.465, 5.712, 6.217], [10.131, 3.303, 11.924], [2.177, 9.431, 9.445], [2.702, 5.34, 8.495], [9.663, 3.643, 10.396], [10.083, 3.88, 6.113], [9.232, 2.076, 12.519], [9.359, 0.531, 8.839], [7.016, 2.098, 5.99], [4.957, 0.007, 6.091], [5.346, 5.989, 5.541], [6.513, 0.741, 8.46], [1.21, 9.049, 8.123], [5.143, 7.518, 6.151], [9.977, 2.309, 6.459], [6.436, 7.676, 10.337], [9.294, 9.926, 12.847], [10.183, 7.333, 13.021], [9.336, 6.486, 6.174], [7.905, 10.429, 8.478], [4.444, 10.329, 10.432], [2.366, 6.455, 7.368], [0.948, 1.643, 6.124], [6.316, 6.038, 12.417], [6.148, 1.48, 9.849], [7.331, 5.355, 7.239], [9.968, 4.663, 12.854], [8.602, 1.874, 5.65], [3.509, 3.596, 9.913], [1.222, 7.476, 7.913], [6.362, 3.542, 5.59], [3.753, 7.246, 7.014], [2.174, 0.802, 6.804], [3.418, 5.614, 12.826], [5.979, 4.816, 6.519], [10.334, 9.829, 8.398], [5.356, 10.391, 7.689], [4.13, 4.898, 9.116], [1.809, 9.721, 6.776], [1.857, 5.971, 13.094], [2.762, 3.038, 11.245], [3.577, 0.885, 5.983], [9.416, 0.707, 10.434], [3.523, 4.067, 12.336], [8.98, 8.349, 12.632], [8.545, 7.534, 8.369], [7.715, 5.573, 22.811], [5.963, 4.22, 20.235], [2.463, 6.692, 23.107], [9.452, 7.961, 16.163], [7.743, 5.043, 18.242], [9.465, 1.441, 23.108], [0.691, 9.714, 19.063], [7.713, 8.1, 22.618], [7.605, 1.809, 18.94], [4.213, 4.109, 24.207], [4.205, 2.852, 22.624], [5.964, 8.065, 24.57], [2.463, 1.444, 23.108], [0.762, 4.386, 18.659], [5.965, 6.691, 23.102], [4.213, 9.358, 24.205], [2.466, 5.258, 24.637], [1.437, 0.729, 14.453], [9.504, 6.988, 21.047], [0.71, 8.099, 22.621], [5.969, 5.899, 18.877], [2.399, 0.441, 19.304], [4.234, 3.081, 20.551], [5.967, 5.257, 24.631], [0.712, 2.85, 22.626], [6.223, 6.868, 20.686], [5.842, 0.436, 19.416], [5.965, 1.442, 23.107], [9.464, 2.814, 24.579], [2.461, 8.066, 24.577], [5.964, 0.006, 24.634], [2.465, 0.008, 24.635], [4.213, 0.327, 22.815], [7.713, 2.849, 22.623], [4.496, 4.752, 18.041], [9.559, 0.384, 19.408], [7.66, 3.057, 20.52], [0.74, 3.156, 20.437], [4.155, 8.35, 20.482], [6.806, 5.697, 15.359], [3.995, 3.051, 15.316], [0.714, 9.354, 24.206], [7.714, 9.354, 24.204], [9.465, 0.004, 24.635], [2.412, 6.901, 20.905], [0.675, 1.709, 19.129], [2.611, 4.235, 20.311], [7.857, 8.29, 20.55], [1.14, 7.154, 18.639], [7.714, 0.324, 22.817], [7.627, 1.236, 16.731], [2.572, 5.726, 18.863], [9.463, 8.063, 24.573], [0.68, 8.163, 20.455], [2.222, 0.672, 17.219], [7.716, 4.108, 24.204], [5.974, 1.746, 21.024], [9.463, 5.257, 24.633], [2.505, 9.473, 20.722], [0.714, 4.106, 24.21], [2.404, 1.763, 20.995], [5.963, 2.817, 24.575], [5.879, 9.425, 20.798], [0.714, 0.323, 22.816], [0.716, 5.572, 22.817], [2.463, 2.816, 24.58], [9.466, 6.69, 23.104], [4.205, 8.102, 22.621], [9.398, 1.767, 20.994], [4.213, 5.575, 22.816], [7.636, 9.798, 19.077], [7.108, 0.27, 11.809], [9.994, 5.507, 16.67], [5.088, 1.744, 14.423], [4.146, 1.704, 19.179], [1.844, 8.674, 15.802], [2.35, 10.394, 15.63], [4.191, 7.002, 18.983], [8.851, 7.687, 18.753], [4.151, 10.452, 15.238], [6.253, 6.792, 14.165], [9.488, 9.526, 20.877], [9.226, 10.435, 17.327], [5.332, 8.042, 15.024], [8.326, 8.676, 17.302], [0.855, 7.092, 16.664], [5.833, 0.67, 17.379], [4.002, 4.768, 16.033], [9.147, 2.881, 17.137], [2.38, 5.764, 16.767], [9.463, 4.417, 17.946], [6.926, 1.933, 15.108], [5.326, 9.278, 16.735], [4.353, 5.789, 14.173], [4.238, 9.652, 18.753], [6.568, 7.738, 17.62], [7.218, 9.676, 16.091], [9.324, 4.072, 19.985]]}, "structure_after_r2SCAN": {"cell_angstrom": [10.5, 10.5, 30.0], "elements": "O O O O Si O O Si Si Si O O Si O O O O Si Si O O O O O Si Si O Si O O O O O Si Si Si O Si Si Si Si O O O O O O Si O O O O O O O O O O Si Si Si O O Si O O Si O O O Si O O O Hf O O Hf O O O Hf O O Hf O Hf Hf O O O O Hf Hf Hf O O O Hf Hf O O O O O O O Hf Hf Hf Hf O O Hf Hf O O O O Hf O O Hf Hf O Hf O Hf O O O Hf O O O O O O Hf O O O O O O Sc O O W O O O W O O O W Sc O Sc O O W O Sc O O O O O", "tags": "01001011111001110110111010011010100000000111001001101010000100000110111021211212122221222112111221122222221111111222111112112112121212122222121111111111111111111111111111", "positions_angstrom": [[6.782, 2.084, 7.603], [8.586, 8.295, 11.042], [2.41, 1.189, 8.4], [6.141, 0.869, 5.363], [0.351, 6.147, 12.391], [6.708, 7.78, 6.631], [3.897, 7.06, 11.528], [8.616, 0.87, 11.926], [9.886, 5.197, 9.83], [5.419, 6.763, 10.994], [1.48, 3.368, 11.946], [4.824, 8.987, 5.484], [7.979, 6.825, 7.049], [4.584, 2.162, 12.009], [5.255, 5.454, 10.089], [0.4, 6.121, 10.754], [10.348, 5.186, 8.285], [2.883, 0.383, 9.798], [7.96, 7.356, 9.882], [9.706, 1.882, 8.005], [2.455, 1.467, 10.903], [7.703, 7.99, 13.682], [8.388, 5.806, 10.144], [5.014, 4.557, 7.8], [5.472, 1.064, 11.152], [10.426, 5.354, 6.669], [1.465, 5.712, 6.217], [10.362, 3.397, 11.964], [2.169, 9.438, 9.452], [2.702, 5.34, 8.495], [9.884, 3.696, 10.431], [10.083, 3.88, 6.113], [9.385, 2.191, 12.529], [9.359, 0.531, 8.839], [7.016, 2.098, 5.99], [4.957, 0.007, 6.091], [5.346, 5.989, 5.541], [6.513, 0.741, 8.46], [1.21, 9.049, 8.123], [5.143, 7.518, 6.151], [9.977, 2.309, 6.459], [6.354, 7.7, 10.045], [9.101, 10.064, 12.793], [10.138, 7.498, 12.954], [9.336, 6.486, 6.174], [7.905, 10.429, 8.478], [4.399, 10.473, 10.482], [2.366, 6.455, 7.368], [0.948, 1.643, 6.124], [6.242, 6.492, 12.388], [6.169, 1.544, 9.8], [7.331, 5.355, 7.239], [10.07, 4.784, 12.839], [8.602, 1.874, 5.65], [3.569, 3.563, 9.9], [1.222, 7.476, 7.913], [6.362, 3.542, 5.59], [3.753, 7.246, 7.014], [2.174, 0.802, 6.804], [3.376, 5.932, 12.641], [5.979, 4.816, 6.519], [10.334, 9.829, 8.398], [5.356, 10.391, 7.689], [4.13, 4.898, 9.116], [1.809, 9.721, 6.776], [1.847, 6.259, 13.018], [3.018, 3.017, 11.359], [3.577, 0.885, 5.983], [9.245, 0.778, 10.433], [3.656, 4.4, 12.262], [8.897, 8.472, 12.627], [8.545, 7.534, 8.369], [8.102, 6.529, 22.123], [6.425, 5.2, 19.644], [2.85, 7.648, 22.42], [9.866, 8.9, 15.503], [8.145, 5.986, 17.626], [9.852, 2.396, 22.421], [1.062, 10.66, 18.398], [8.1, 9.055, 21.931], [7.98, 2.739, 18.256], [4.6, 5.064, 23.52], [4.592, 3.807, 21.936], [6.351, 9.02, 23.882], [2.85, 2.399, 22.421], [1.142, 5.298, 18.047], [6.352, 7.646, 22.414], [4.6, 10.313, 23.518], [2.853, 6.214, 23.949], [1.788, 1.507, 13.832], [9.883, 7.946, 20.359], [1.097, 9.054, 21.933], [6.296, 6.745, 18.199], [2.774, 1.379, 18.64], [4.602, 4.088, 19.782], [6.354, 6.212, 23.943], [1.099, 3.805, 21.938], [6.582, 7.836, 19.915], [6.235, 1.386, 18.746], [6.352, 2.397, 22.419], [9.851, 3.769, 23.891], [2.848, 9.021, 23.889], [6.351, 0.961, 23.946], [2.852, 0.963, 23.947], [4.6, 1.282, 22.127], [8.1, 3.804, 21.935], [4.633, 5.374, 17.922], [9.939, 1.338, 18.704], [8.045, 3.986, 19.86], [1.103, 4.058, 19.799], [4.588, 9.259, 19.757], [6.27, 6.254, 15.695], [4.168, 3.571, 15.088], [1.1, 10.31, 23.518], [8.101, 10.309, 23.516], [9.852, 0.959, 23.948], [2.817, 7.854, 20.229], [1.055, 2.64, 18.436], [2.88, 5.175, 19.877], [8.235, 9.236, 19.852], [1.451, 8.079, 18.026], [8.102, 1.28, 22.129], [7.985, 2.182, 16.051], [2.855, 6.657, 18.423], [9.85, 9.018, 23.886], [1.038, 9.14, 19.778], [2.592, 1.531, 16.566], [8.102, 5.063, 23.516], [6.343, 2.716, 20.325], [9.85, 6.212, 23.945], [2.929, 10.389, 20.008], [1.102, 5.061, 23.522], [2.777, 2.683, 20.303], [6.35, 3.772, 23.887], [6.265, 10.386, 20.14], [1.102, 1.278, 22.128], [1.103, 6.527, 22.129], [2.85, 3.771, 23.893], [9.853, 7.646, 22.416], [4.592, 9.057, 21.933], [9.785, 2.698, 20.312], [4.6, 6.531, 22.128], [7.992, 10.728, 18.368], [6.909, 0.826, 12.052], [10.376, 6.402, 16.024], [5.352, 2.587, 13.973], [4.515, 2.611, 18.503], [2.215, 9.515, 15.204], [2.739, 11.214, 15.006], [4.561, 7.876, 18.235], [9.248, 8.648, 18.065], [4.547, 11.206, 14.61], [6.099, 7.194, 14.162], [9.841, 10.487, 20.186], [9.606, 11.388, 16.633], [5.31, 8.688, 14.59], [8.719, 9.622, 16.612], [1.268, 7.915, 16.041], [6.194, 1.627, 16.697], [4.231, 5.287, 15.844], [9.504, 3.819, 16.472], [2.776, 6.609, 16.325], [9.839, 5.332, 17.316], [7.198, 2.954, 14.492], [5.713, 10.178, 16.149], [4.315, 6.307, 13.963], [4.683, 10.543, 18.058], [6.984, 8.66, 16.897], [7.57, 10.611, 15.401], [9.702, 5.007, 19.343]]}, "run_times": ["melt and quench of 2 cells with the learned potential PET-MAD, 64 runs (170 atoms): 4,254 to 5,451 s each on 4 vCPUs (AMD EPYC).", "r²SCAN relaxation, 128 runs (170 atoms): 150 to 1,060 s each on 16 vCPUs (AMD EPYC, Intel Xeon).", "HSE06 single point, 4 runs (170 atoms): 448 to 1,343 s each on 16 vCPUs (AMD EPYC, Intel Xeon)."]}